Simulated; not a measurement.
{"formula": "Cu14ZnSi", "space_group": "Amm2", "property": "relaxed structure and formation energy", "method": {"name": "r²SCAN", "program": "dft", "known_error": "On alloys and other crystals with few anions or none in our tests, it missed measured formation enthalpies by 0.05 eV per atom and volumes by 1.5% on average. Its competing phases and elements may have used any of our builds. Put on one zero, their energies agreed within 0.13 meV per atom in nine of ten, but about one magnetic run in fifty ended in another state."}, "notes": ["A learned potential took the relaxation's first steps, and DFT finished it. No distortion of lower symmetry was looked for, except any that an order of spins or orbitals brings, so the crystal may be unstable against one.", "The hull is built from a list of measured and predicted phases of these elements, in the same method. Most of those were relaxed by a learned potential and then loosely by DFT, which in a few left the potential's cell as it was.", "In our tests the cohesive energies of 22 transition metals missed by 0.4 eV per atom on average, and a compound carries its elements' errors in proportion.", "The states at the Fermi level are averaged over about 0.1 eV.", "A label such as Cu1 counts that element's sites, in the structure's order.", "The formation energy is relative to fcc Cu, hcp Zn and diamond Si.", "Our list of phases has no other structure of this formula, so none was compared."], "values": {"formation_energy_eV_per_atom": -0.015, "energy_above_hull_meV_per_atom": 29, "cohesive_energy_eV_per_atom": 3.81, "band_gap_eV": 0.0, "states_at_fermi_level_per_eV_per_atom": 0.31, "unenhanced_sommerfeld_coefficient_mJ_per_K2_per_mol_of_atoms": 0.74, "density_g_per_cm3": 8.79, "volume_Å3_per_atom": 11.61, "magnetic_order": "none", "dimensions_of_bonding": 3, "is_polar": true, "nearest_neighbours_Å": {"Cu–Cu": 2.5, "Cu–Si": 2.52, "Cu–Zn": 2.52}, "neighbours": {"Cu1, Cu2 and Cu5": "12 Cu at 2.50 to 2.59 Å [anticuboctahedron]", "Cu3": "11 Cu at 2.50 to 2.58 Å and 1 Zn at 2.59 Å [cuboctahedron]", "Cu4": "11 Cu at 2.52 to 2.58 Å and 1 Si at 2.55 Å [cuboctahedron]", "Cu6": "2 Zn at 2.52 and 2.54 Å, 2 Si at 2.52 and 2.53 Å and 8 Cu (2 at 2.53, 5 at 2.56 and 1 at 2.59 Å) [anticuboctahedron]", "Cu7": "10 Cu at 2.52 to 2.59 Å, 1 Si at 2.53 Å and 1 Zn at 2.54 Å [cuboctahedron]", "Zn": "10 Cu (2 at 2.52, 6 at 2.54 and 2 at 2.59 Å) and 2 Si at 2.58 Å [anticuboctahedron]", "Si": "10 Cu (2 at 2.52, 6 at 2.53 and 2 at 2.55 Å) and 2 Zn at 2.58 Å [anticuboctahedron]"}, "lowest_mixture_of_other_formulas": [{"formula": "Cu", "share_of_atoms": 0.438}, {"formula": "Cu4Si", "space_group": "P2_13", "share_of_atoms": 0.312, "formation_energy_eV_per_atom": -0.081, "structure_is_from": "our own calculations"}, {"formula": "Cu3Zn", "space_group": "Pm-3m", "share_of_atoms": 0.25, "formation_energy_eV_per_atom": -0.076, "structure_is_by_analogy": true}], "energy_above_that_mixture_meV_per_atom": 29}, "structure": {"cell": {"a": 8.284, "b": 5.153, "c": 8.706}, "sites": [["Cu", "2a", 0, 0, 0.0001], ["Cu", "2a", 0, 0, 0.5007], ["Cu", "4c", 0.2446, 0, 0.1709], ["Cu", "4c", 0.2506, 0, 0.6715], ["Cu", "4d", 0, 0.2485, 0.7511], ["Cu", "4e", 0.5, 0.2485, 0.0933], ["Cu", "8f", 0.25, 0.2482, 0.921], ["Zn", "2b", 0.5, 0, 0.3429], ["Si", "2b", 0.5, 0, 0.8434]], "relaxed_in": "r²SCAN", "before_relaxation": {"source": "a calculated one from the Alexandria database", "space_group": "Amm2", "cell": {"a": 8.341, "b": 5.391, "c": 8.615}, "sites": [["Cu", "2a", 0, 0, 0.0001], ["Cu", "2a", 0, 0, 0.5], ["Cu", "4c", 0.2447, 0, 0.1814], ["Cu", "4c", 0.2505, 0, 0.6807], ["Cu", "4d", 0, 0.2477, 0.7505], ["Cu", "4e", 0.5, 0.2477, 0.1148], ["Cu", "8f", 0.2504, 0.2476, 0.9306], ["Zn", "2b", 0.5, 0, 0.3653], ["Si", "2b", 0.5, 0, 0.8656]]}}, "notes_on_the_results": {"notes": ["The relaxed crystal is itself among the listed phases, one from Alexandria.", "No lower state came from starting with parallel spins."]}, "run_times": {"relaxation_and_ground_state": ["The learned potential PET-MAD, first guess at the structure, which DFT may not use (16 atoms): 13 s on 4 vCPUs (Intel Xeon).", "r²SCAN single point, 2 runs (16 atoms): 16 s (48 k-points, spin-polarised) and 16 s (180 k-points, light settings) on 4 vCPUs (AMD EPYC).", "r²SCAN single point, 3 runs (16 atoms): from 29 s (180 k-points, spin-polarised, light settings) to 36 s (1,200 k-points) on 16 vCPUs (Intel Xeon), summing to 98 s.", "r²SCAN relaxation, 2 runs (16 atoms): 31 s (216 k-points, 5 steps) and 68 s (1,200 k-points, 4 steps) on 16 vCPUs (Intel Xeon).", "r²SCAN single point with band energies (16 atoms, 256 k-points, bands at 222 k-points): 65 s on 16 vCPUs (Intel Xeon).", "Together these used 73 vCPU-minutes."]}}